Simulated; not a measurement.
{"formula": "Cs2HgFeBr6", "space_group": "I4/mmm", "property": "effective masses", "method": {"name": "r²SCAN+U+rVV10 without spin–orbit coupling or phonons, as the bare bands' conductivity masses, averaged over each edge's carriers at 300 K", "program": "The DFT code and BoltzTraP2 26.3.1", "known_error": "We have no test on magnets, whose masses depend strongly on the functional and the U."}, "notes": ["A carrier's mass is the harmonic mean over directions.", "The distance to the next band is the least at one k-point, among the states within 0.1 eV of the edge.", "A density-of-states mass is that of one band with both spins which would hold as many carriers.", "The moments are held in their order, which a real crystal may have lost at 300 K. Another order, even of nearly the same energy, can halve or double a heavy mass.", "These masses can depend strongly on the U, and with the same U two codes differed by a quarter in one of our tests. Real carriers in such a crystal may hop as small polarons, which are left out.", "Coordinates of k are in the reciprocal axes of the conventional cell.", "The remaining notes are on the crystal's structure and ground state.", "In our tests on five chlorides and bromides, the gap in r²SCAN with a U was up to 1.5 eV too narrow.", "r²SCAN+U+rVV10 can choose the wrong magnetic order, or give one to a crystal that really has none."], "values": {"electron_mass_mₑ": 0.63, "electron_masses_by_direction_mₑ": {"in the ab plane": 0.52, "along c": 1.1}, "electron_density_of_states_mass_mₑ": 0.46, "effective_density_of_conduction_states_at_300_K_per_cm3": 7.8e+18, "conduction_bottom_at": "Γ", "distance_to_the_next_conduction_band_of_its_spin_eV": 3.38, "distance_to_the_conduction_bottom_of_the_other_spin_eV": 0.33, "hole_mass_mₑ": 0.81, "hole_masses_by_direction_mₑ": {"in the ab plane": 2.4, "along c": 0.35}, "hole_density_of_states_mass_mₑ": 1.8, "effective_density_of_valence_states_at_300_K_per_cm3": 6.1e+19, "valence_top_at": "near k = (0, 0, 0.33)", "distance_to_the_next_valence_band_of_its_spin_eV": 0.47, "distance_to_the_valence_top_of_the_other_spin_eV": 0.03}, "structure": {"cell": {"a": 7.835, "c": 10.999}, "sites": [["Cs", "4d", 0, 0.5, 0.25], ["Hg", "2a", 0, 0, 0], ["Fe", "2b", 0, 0, 0.5], ["Br", "4e", 0, 0, 0.2294], ["Br", "8h", 0.2723, 0.2723, 0]], "relaxed_in": "r²SCAN+U+rVV10 (U = 2.5 eV on Fe)", "starting_structure": "a calculated one from the Open Quantum Materials Database"}, "ground_state": {"method": "r²SCAN+U+rVV10", "program": "dft", "energy_above_hull_meV_per_atom": 40, "magnetic_order": "ferromagnetic"}, "run_times": {"this_property": ["r²SCAN+U+rVV10 single point with band energies, 6 runs (10 atoms, 256 k-points, spin-polarised): from 8 s (bands at 27 k-points) to 37 s (bands at 151 k-points) on 16 vCPUs, summing to 2.5 min.", "BoltzTraP2, band interpolation and Boltzmann transport (10 atoms, 4 bands, 646 irreducible k-points): 24 s on 4 vCPUs (AMD EPYC).", "Together these used 42 vCPU-minutes."]}}